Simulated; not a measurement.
{"formula": "C22H14", "space_group": "P2_1", "property": "point defect", "of": {"defect": "Si on C's site", "site": ["C", "2a", 0.4451, 0.6184, 0.8509]}, "method": {"name": "r²SCAN+rVV10 supercell at one k-point, searched from several starting structures in PBEsol, corrected for its size, and set against HSE06's band edges", "program": "VASP 6.6.1, with our DFT code for the band edges and the permittivity, and pydefect 0.10.1 for the correction"}, "notes": ["The remaining notes are on the crystal's structure and ground state.", "In a crystal of molecules, the gap in r²SCAN+rVV10 was typically 35 to 45% narrower than by G₀W₀ in our tests."], "caution": "Some of these results are doubtful; see the notes after them.", "structure": {"cell": {"a": 8.33, "b": 5.948, "c": 13.329, "beta": 89.36}, "sites": [["C", "2a", -0.0002, 0.0104, 0.1569], ["C", "2a", 0.0381, 1.0091, 0.2573], ["C", "2a", 0.0534, 0.8377, 0.0931], ["C", "2a", 0.1269, 1, 0.4712], ["C", "2a", 0.1291, 0.8336, 0.2991], ["C", "2a", 0.1419, 0.6631, 0.1317], ["C", "2a", 0.1702, 0.9957, 0.5698], ["C", "2a", 0.1718, 0.8265, 0.4039], ["C", "2a", 0.1796, 0.656, 0.2345], ["C", "2a", 0.2604, 0.6423, 0.4414], ["C", "2a", 0.2614, 0.817, 0.6099], ["C", "2a", 0.2682, 0.4741, 0.275], ["C", "2a", 0.2682, 0.9846, 0.783], ["C", "2a", 0.3064, 0.467, 0.374], ["C", "2a", 0.3051, 0.6372, 0.5454], ["C", "2a", 0.3082, 0.8129, 0.7141], ["C", "2a", 0.3156, 0.9729, 0.8818], ["C", "2a", 0.3959, 0.4555, 0.585], ["C", "2a", 0.3982, 0.6267, 0.7498], ["C", "2a", 0.4047, 0.7885, 0.9163], ["C", "2a", 0.4408, 0.4507, 0.6827], ["C", "2a", 0.4451, 0.6184, 0.8509], ["H", "2a", -0.0033, 0.1464, 0.3039], ["H", "2a", 0.025, 0.8423, 0.014], ["H", "2a", 0.0728, 0.6465, 0.8721], ["H", "2a", 0.0577, 0.1419, 0.4449], ["H", "2a", 0.1334, 0.1338, 0.6176], ["H", "2a", 0.1845, 0.5275, 0.0838], ["H", "2a", 0.199, 0.129, 0.7595], ["H", "2a", 0.2818, 0.1067, 0.9332], ["H", "2a", 0.3059, 0.3397, 0.2252], ["H", "2a", 0.3739, 0.3242, 0.4008], ["H", "2a", 0.4307, 0.3171, 0.5371], ["H", "2a", 0.4403, 0.7789, 0.9942], ["H", "2a", 0.4847, 0.975, 0.1249], ["H", "2a", 0.4904, 0.8101, 0.2889]], "relaxed_in": "r²SCAN+rVV10", "starting_structure": "a measured one from the Crystallography Open Database"}, "values": {"host_band_gap_eV": 2.96, "stable_charges": [0, -1], "transition_levels": [{"charges": "0/-1", "above_valence_band_eV": 2.88, "below_conduction_band_eV": 0.08}], "formation_energy_with_fermi_level_at_valence_band_top_eV": {"0": 2.48, "-1": 5.37}, "formation_energy_with_fermi_level_in_mid_gap_eV": 2.48, "growth_for_these_energies": {"chemical_potentials_from_elements_at_0_K_eV": {"Si": -0.65, "C": 0.0}, "in_equilibrium_with": ["the phases into which the crystal would decompose, in its place", "elemental C", "solid CH₄ from the Materials Project", "solid SiC from the Materials Project"]}, "unpaired_electrons": {"0": 0, "-1": 1}}, "ground_state": {"method": "r²SCAN+rVV10", "program": "our DFT code", "energy_above_hull_meV_per_atom": 135, "magnetic_order": "none"}, "notes_on_the_results": {"notes": ["Charges from +2 to −2 were calculated, in a supercell of 144 atoms whose images lie 10.2 Å apart. There, at one mean-value k-point, away from Γ, VASP relaxed 17 defect structures with PBEsol, and then, with r²SCAN+rVV10, the best at each charge that the defect held. A relaxation stops, often at its first step in the second functional, once it is predicted to gain under 4 meV more in the first or 8 meV in the second, and that gain is counted. One that runs out of steps may have up to 50 meV left. The size correction (after Kumagai and Oba) uses a static permittivity of 2.8 to 4.9 by axis. Of three sites it is on the one that is lowest at a charge of 0, by 0.07 and 0.15 eV in PBEsol. Its other charges were started only there, and on another site its levels may differ. Of the 22 sites that C has, only three were calculated.", "Aligned by the mean electrostatic potential, HSE06's valence-band top lies 0.22 eV below r²SCAN+rVV10's, and its conduction-band bottom 0.34 eV above r²SCAN+rVV10's, whose gap is 2.41 eV with the supercell's settings. Unless it is said below, a deep level stays put while those edges move, so its depth changes by that edge's shift.", "At a charge of 0, it has 1 H at 1.47 Å and 2 C at 1.74 to 1.78 Å, where C had 1 H at 1.09 Å and 2 C at 1.38 to 1.41 Å, and lies 0.3 Å off the site, and one H atom has moved 0.7 Å away from the defect's site. At a charge of −1, with one unpaired electron and 40% of the atoms' spin on one Si and two C, it has 1 H at 1.50 Å and 1 C at 1.80 Å, where C had 1 H at 1.09 Å and 1 C at 1.38 Å, and lies 0.4 Å off the site, and 2 H atoms have moved 0.7 Å away from the defect's site.", "By these energies the crystal can't form from H₂ at 1000 K and 1 bar (−0.71 eV for H), so, of the growths that its competing phases allow, the one that needs the least of that gas is taken, whether or not it is the best. These energies put the crystal 135 meV per atom above its competing phases of other formulas, so it is taken as level with them, which narrows the chemical potentials' range or fixes them.", "With the Fermi level at the valence-band top, the formation energy is 9.75 eV at a charge of −2. By these runs that charge is never stable, and in a larger cell the defect may not keep it.", "No growth is in equilibrium with so unstable a crystal. Its own atoms' chemical potentials are on average 0.14 eV higher than those that are used, and one element's may be many times that, which would shift the formation energies, but not the levels.", "The level (0/−1) lies inside r²SCAN's own conduction band, and would leave the gap if it moved with that edge to HSE06's. The level (0/−1) lies so near the conduction-band bottom that the charge −1 may not be stable. An electron that might trap itself beside it wasn't sought. Only the nearest neighbours are listed, so longer bonds may be left out. HSE06 often makes so wide a gap too narrow, by a few tenths of an eV or, in the widest, by over 2 eV, so levels may lie further from one edge or both than is given, and one just inside the true gap may be missed. The edges' error also passes into the formation energies of charged states, and of those with a shallow or localised carrier."], "on_the_method": {"known_error": "This sort of defect wasn't checked systematically, but donors' levels deeper than 0.1 eV were 0.4 eV from measured ones on average, and anion vacancies' 0.6 eV; formation energies were 0.5 eV off for Schottky and Frenkel pairs, nearly all in halides, and a like calculation of neutral oxygen vacancies was 0.8 eV off."}}, "run_times": {"this_property": ["Our DFT code, r²SCAN single point, 2 runs (72 atoms): 16 s (18 k-points) and 21 s (60 k-points) on 16 vCPUs.", "Our DFT code, r²SCAN single point with band energies, 4 runs (72 atoms): from 16 s (32 k-points, bands at 4 k-points) to 39 s (18 k-points, bands at 23 k-points) on 16 vCPUs, summing to 1.8 min.", "Our DFT code, HSE06 single point with band energies (72 atoms, 18 k-points, bands at 1 k-point): 5.2 min on 32 vCPUs (Intel Xeon).", "Our DFT code, r²SCAN DFPT Γ-point phonons, permittivity and Born charges with their ground state (72 atoms, 24 k-points, further k-points of its own for the field's response): 4.0 min on 16 vCPUs (AMD EPYC).", "pydefect, finite-size charge corrections, 14 runs: 2 to 4 s each on 4 vCPUs (AMD EPYC), summing to 39 s.", "Its runs, timed or not, include those on the perfect crystal, and any on an element, but not those behind its hull of competing phases."]}}